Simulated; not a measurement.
{"formula": "NbVO5", "space_group": "Pnma", "property": "large polarons", "method": {"name": "r²SCAN, by Fröhlich's model and Feynman's solution of it, from the band masses, the Born charges and the vibrations at Γ", "program": "dft", "known_error": "In our tests on six simple semiconductors and halides, the electrons' coupling lay within 20% of the value that follows from measurements in five (listed by Devreese, arXiv:cond-mat/0004497) and was half of it in CuCl (whose measured phonon we took from memory), and holes, edges of d or f bands and compounds of Pb, Bi or Po weren't tested."}, "notes": ["Masses are in electron masses, at the polar phonons' energy from each band edge, and α is the Fröhlich coupling. The model leaves out short-range forces, which can trap a carrier whatever its α.", "Here k is in the reciprocal vectors of the cell that is given.", "The remaining notes are on the crystal's structure and ground state.", "In our tests on thirteen oxides of pentavalent V, the gap in r²SCAN was from 13% narrower than the measured one to 30% wider, and more often wider."], "caution": "Some of these results are doubtful; see the notes after them.", "values": {"electron_frohlich_coupling": null, "electron_polaron_binding_meV": null, "electron_polaron_mass_m_e": null, "hole_frohlich_coupling": null, "hole_polaron_binding_meV": null, "hole_polaron_mass_m_e": null, "mean_longitudinal_polar_phonon_meV": null}, "structure": {"cell": {"a": 11.902, "b": 5.557, "c": 6.981}, "sites": [["Nb", "4c", 0.0588, 0.25, 0.1564], ["V", "4c", 0.346, 0.25, 0.9706], ["O", "4a", 0, 0, 0], ["O", "4c", 0.2045, 0.25, 0.0285], ["O", "4c", 0.4233, 0.25, 0.1776], ["O", "8d", 0.1237, 0.5011, 0.3426]], "relaxed_in": "r²SCAN", "starting_structure": "a calculated one from the Materials Cloud three-dimensional crystals database, as copied in the data set Massive Atomic Diversity"}, "ground_state": {"method": "r²SCAN", "program": "dft", "energy_above_hull_meV_per_atom": 0, "magnetic_order": "none"}, "notes_on_the_results": {"notes": ["A vibration at Γ is imaginary, at 39i cm⁻¹, so the crystal would distort. That vibration's kinetic energy is 51% O and 43% Nb.", "ε∞ is 4.83. What follows is for the undistorted crystal, and leaves out any vibration that stays imaginary with the long wave's own field. By the others, 1/ε∞ − 1/ε₀, as a mean over directions, is 0.197. The longitudinal polar modes that screen most lie between 39 and 124 meV. One mean stands for them only roughly. Of all this, only ε∞ counts as a value.", "Electrons, at Γ: the conductivity mass is 0.74, and α uses ⟨√m⟩² = 0.75, over 2 bands. Summed over the polar modes, α is 2.38, and with a mean phonon of 78 meV the length √(ħ/2mω) is 8.1 Å. The polaron is bound by 191 meV, and its mass is 1.2. The bands' mixing, which is left out, would make the polaron heavier. None of these numbers for the electrons counts as a value, since the crystal would distort.", "Holes, at the zone-boundary point k = (0.5, 0, 0.5): the conductivity mass is 2.4, and α uses ⟨√m⟩² = 3.1, over 2 bands. Summed over the polar modes, α is 4.78, and with a mean phonon of 78 meV the length √(ħ/2mω) is 3.9 Å. The polaron is bound by 403 meV, and its mass is 25. With the band's anisotropy, the coupling is taken to add to the polaron's mass as α = 6.56 would in a round band. The bands' mixing, which is left out, would make the polaron heavier. By direction and band, the masses run from about 1.4 to 19 or more, so one mass stands for them only roughly. The polaron's mass is unsure, since at so strong a coupling it rises steeply with any error in α, and the carrier may trap itself. None of these numbers for the holes counts as a value, since the crystal would distort, and since in r²SCAN another valley, or a flat stretch of the band, lies within 0.05 eV of their edge, and the model leaves that out."]}, "run_times": {"this_property": ["r²SCAN DFPT Γ-point phonons, permittivity and Born charges with their ground state (28 atoms, 36 k-points, 144-point k-mesh for the field's response in a reduced basis): 11 min on 16 vCPUs (AMD EPYC).", "r²SCAN single point with band energies, 2 runs (28 atoms, 24 k-points, bands at 56 k-points): 10 to 11 s each on 16 vCPUs (AMD EPYC).", "r²SCAN single point with band energies, 2 runs (28 atoms, 24 k-points, bands at 4 k-points): 25 to 31 s each on 4 vCPUs (Intel Xeon).", "Together these used 3.2 vCPU-hours."]}}